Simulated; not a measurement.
{"formula": "RbPaNpO6", "space_group": "Imma", "property": "Mössbauer parameters", "of": {"nucleus": "237Np"}, "method": {"name": "r²SCAN", "program": "dft", "known_error": "In our tests its isomer shifts missed 6 measured ones by 6 mm/s on average, of a range of 92."}, "notes": ["The parameters are for atoms at rest. They are calculated with harder PAW data than usual. Velocities are for the γ ray of 59.54 keV. The coupling is eQVzz, for the ground level's tabulated quadrupole moment Q of +3886 mb (Stone, IAEA, INDC(NDS)-0833, 2021).", "The isomer shift is against NpAl₂, from the density at the nucleus by a straight line that is fitted to the measured shifts of 6 sites. So few sites, of which only one is in a metal, make the known error itself unsure. The one of Np(VI) was missed by 16 mm/s when it was left out of the fit. We haven't compared this nucleus's calculated couplings with measured ones.", "Spin–orbit coupling is left out, which can move the gradients at and beside Pa and Np. In our tests it moved some heavy elements' by next to nothing, and Bi's in Bi₂Se₃ by over half.", "The gradients are those of the magnetic state, whose order, uneven filling of the orbitals or slight distortion can give a site a gradient or an asymmetry that the structure's symmetry forbids.", "The line was fitted to shifts from −57 to +35 mm/s, so one outside that range may be further off.", "The remaining notes are on the crystal's structure and ground state.", "Few compounds of Pa have been made, so a missing competing phase is likelier than usual.", "A partly filled 5f shell has several states in r²SCAN, and a calculation can end in one that is up to 0.1 eV per atom above the lowest, with another gap and another ranking of the magnetic orders.", "The ground state's moments on neptunium are the spins alone, without the orbital moments that spin–orbit coupling brings. The real moments on neptunium, and their order, may be quite different, or they may vanish.", "r²SCAN puts the filled 5f levels of neptunium too high and the empty ones too low, so the real gap may be much wider than r²SCAN's, as it was by 1.5 to 2 eV in our tests of three dioxides.", "With spin–orbit coupling a gap in r²SCAN is usually too narrow, so it needn't be nearer the real one than the gap without.", "r²SCAN can choose the wrong magnetic order, or give one to a crystal that really has none."], "caution": "The crystal's structure or ground state is in some doubt; see the notes after the results.", "structure": {"cell": {"a": 7.915, "b": 7.938, "c": 11.164}, "sites": [["Rb", "4e", 0, 0.25, 0.6219], ["Pa", "4c", 0.25, 0.25, 0.25], ["Np", "4a", 0, 0, 0], ["O", "4e", 0, 0.25, 0.3223], ["O", "4e", 0, 0.25, 0.9412], ["O", "16j", 0.184, 0.051, 0.123]], "relaxed_in": "r²SCAN", "starting_structure": "a calculated one from the Alexandria database"}, "values": {"sites": {"Np": {"isomer_shift_mm_per_s": -62, "quadrupole_coupling_mm_per_s": null}}}, "ground_state": {"method": "r²SCAN", "program": "dft", "energy_above_hull_meV_per_atom": 63, "magnetic_order": "antiferromagnetic"}, "notes_on_the_results": {"notes": ["At Np the calculation gives a quadrupole coupling eQVzz of +18.15 mm/s, from Vzz = +9.28 at 53° to its shortest bond (to O) and η = 0.01, with Vzz in 10²¹ V/m².", "No quadrupole coupling is given as a value, since the f shell may be partly filled, and this calculation can't be relied on for which of its orbitals are filled.", "No hyperfine field is given, since at Np it usually comes mostly from the 5f electrons' orbital moment, which needs spin–orbit coupling.", "The remaining notes are on the crystal's structure and ground state.", "The ground state's band edges weren't searched for again with spin–orbit coupling, so its gap with that may be too wide."]}, "run_times": {"this_property": ["r²SCAN single point with electric field gradients (36 atoms, 64 k-points, spin-polarised, 800 eV cutoff): 5.2 min on 16 vCPUs (Intel Xeon)."]}}